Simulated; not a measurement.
{"formula": "Ba2SrCa", "space_group": "Cmmm", "property": "magnetic ground state among collinear orders", "method": {"name": "r²SCAN", "program": "dft", "known_error": "On metals with no moment on V to Ni or in an f shell in our tests, it told rightly whether a magnet has a net moment or is an antiferromagnet in 4 of 7, gave moments to 7 of 18 that have no magnetic order, and made weak magnets' moments several times too large. Its competing phases and elements may have used any of our builds. Put on one zero, their energies agreed within 0.13 meV per atom in nine of ten, but about one magnetic run in fifty ended in another state."}, "notes": ["The moments are spins alone, and a site's is that within a sphere whose radius is about 0.4 of its atom's shortest bond."], "caution": "Some of these results are doubtful; see the notes after them.", "values": {"magnetic_order": "antiferromagnetic", "kind_of_order_is_decided_in_this_method": true, "net_moment_μB_per_formula_unit": 0.0}, "structure": {"cell": {"a": 5.2, "b": 6.537, "c": 13.479}, "sites": [["Ba", "4k", 0, 0, 0.2595], ["Sr", "2b", 0.5, 0, 0], ["Ca", "2c", 0.5, 0, 0.5]], "relaxed_in": "r²SCAN", "starting_structure": "a calculated one from the Alexandria database"}, "ground_state": {"method": "r²SCAN", "program": "dft", "energy_above_hull_meV_per_atom": 25}, "notes_on_the_results": {"notes": ["By their coarse meshes of k-points, the list's energies can be several meV off.", "Spins are parallel out to 6.95 Å, and opposed in all of the Ba–Ba pairs at 6.99 Å and in none at 7.71 Å. The spins form (001) layers 3.2 to 7.0 Å apart, three up and three down. Only some starts reach its moments, and DFT often gives such a metal moments that the real one lacks, so this one's may not be real.", "This is the lowest state found from seven collinear starts. The list's distances and energies, per Ba or Ca atom, are from rougher runs with fewer k-points, on the structure relaxed from parallel spins. With the two compared states relaxed and with the full k-points, this state lies 27 meV per Ba or Ca atom below the state without moments."]}}